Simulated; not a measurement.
{"formula": "Mn(PO4)F", "space_group": "P2_1/c", "property": "band gap", "method": {"name": "HSE06, without phonons or spin–orbit coupling", "program": "dft", "known_error": "In our tests on 44 magnetic insulators of 3d metals, HSE06 missed the measured gap, mostly an edge of absorption, by 0.7 eV on average, and was usually too wide."}, "notes": ["The remaining notes are on the crystal's structure and ground state.", "r²SCAN+U can choose the wrong magnetic order, or give one to a crystal that really has none."], "values": {"band_gap_eV": 2.38, "gap_type": "direct", "valence_top_at": "Γ", "conduction_bottom_at": "Γ", "least_direct_gap_eV": 2.38, "sizes_of_the_largest_moments_within_atomic_spheres_μB": {"Mn": 2.56}}, "structure": {"cell": {"a": 12.415, "b": 4.828, "c": 12.282, "beta": 119.23}, "sites": [["Mn", "4e", 0.0687, 0.2424, 0.1898], ["Mn", "4e", 0.4346, 0.7213, 0.1219], ["P", "4e", 0.1581, 0.7427, 0.0885], ["P", "4e", 0.3432, 0.2155, 0.9311], ["O", "4e", 0.0814, 0.6676, 0.4525], ["O", "4e", 0.1313, 0.5887, 0.6787], ["O", "4e", 0.1319, 0.0652, 0.6028], ["O", "4e", 0.2057, 0.3151, 0.342], ["O", "4e", 0.2937, 0.6992, 0.6317], ["O", "4e", 0.387, 0.5833, 0.478], ["O", "4e", 0.3629, 0.1026, 0.5419], ["O", "4e", 0.4104, 0.1627, 0.3656], ["F", "4e", -0.0067, 0.5589, 0.2127], ["F", "4e", 0.5065, 0.0393, 0.2208]], "relaxed_in": "r²SCAN+U (U = 1.7 eV on Mn)", "starting_structure": "a calculated one from the Materials Project"}, "ground_state": {"method": "r²SCAN+U", "program": "dft", "energy_above_hull_meV_per_atom": 31, "band_gap_eV": 1.24, "magnetic_order": "ferromagnetic"}, "notes_on_the_results": {"notes": ["Both edges belong to the majority spin."]}, "run_times": {"this_property": ["HSE06 single point with band energies (56 atoms, 15 k-points, bands at 9 k-points, spin-polarised): 92 s on 32 vCPUs (Intel Xeon)."]}}